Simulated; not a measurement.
{"material": "Be₅Au on H-terminated diamond(110)", "family": "contacts to diamond", "design": {"semiconductor": "diamond", "face": "(110)", "contact": "Be5Au", "termination": "H"}, "name": "Be₅Au on H-terminated diamond(110)", "semiconductor": "diamond", "semiconductor_face": "(110)", "contact": "Be5Au", "contact_structure": "relaxed from COD 1510596", "contact_space_group": "F-43m", "spin": "none, so any magnetic order is left out", "terminating_element": "H", "segregated_element": null, "method": "Periodic cells of alternating semiconductor and contact, each with two interfaces and its own orientation of the contact, which takes the strain. The learned potential PET-MAD chose each cell's endings and arrangement. Our DFT code then relaxed all but the semiconductor's middle in r²SCAN (PAW, 480 eV). A barrier joins r²SCAN's Fermi level to the bulk's HSE06 band edges through the electrostatic potential in that middle, with spin–orbit coupling in the valence edge. It and the interface energy are means of the cell's two interfaces. The interface energy is against the bulk semiconductor and the strained contact, whose strain energy is the learned potential's, at the chemical potentials given, which are in the middle of any range that is left free, and against the pure element for any added atoms. That with no reservoir has each cell at the potentials that favour it least, of those that the two crystals allow. A relaxation has settled once its forces are under 0.12 eV/Å and the next step promises under 0.03 eV, or once they are under 0.35 eV/Å and two steps have gained under 0.03 eV.", "check_against_measurements": {"summary": "This method failed its comparison with measurements on such contacts. Against published hole barriers of 38 contacts on bare or terminated diamond, it was 0.62 eV off (root mean square), and 0.31 eV too high on average. The difference between two contacts or terminations was 0.66 eV off, which ties with the 0.67 eV of predicting none. Compounds and interface energies are unchecked. That comparison came before terminated faces were made to keep their order, and a rerun of most of those cases was no better. The calculated gap is 5.30 eV, against a measured 5.47 (as quoted by Baumann and Nemanich, Journal of Applied Physics 83, 2072, 1998). So these values are this method's, and aren't known to be a real contact's.", "properties": {}}, "notes": ["with one cell, the barrier is that of the arrangement found, and another search could give a different one", "every interface is clean and at 0 K; the search lets the outer 3 to 4 Å of each crystal mix, which for a reactive metal can take up most or all of the contact, as that may be only 11 Å thick", "the search is short and can miss the lowest arrangement, and the barriers have no image lowering or band bending", "the k-mesh is shifted to leave out the zone's centre, so states at a band's very edge aren't sampled; a negative barrier means that the Fermi level lies in the band, and its size is rough", "VASP supplied the band edges' small steps from the k-mesh to the true extrema, and the spin–orbit shift", "each face has one terminating atom for each of its outer atoms, and the search favoured arrangements that keep that layer on it under the contact"], "caution": "Some of these results are doubtful; see the notes after them.", "electron_barrier_eV": 4.98, "hole_barrier_eV": 0.32, "hse06_band_gap_eV": 5.3, "interface_energy_J_per_m2": 0.73, "interface_energy_with_no_reservoir_J_per_m2": 0.76, "values_are": "means over the cells", "cells_without_a_result": 0, "barrier_standard_error_eV": 0.14, "barrier_standard_error_is": "from the 0.14 eV by which such a contact's cells usually scatter", "chemical_potentials_against_the_elements_eV": {"C": 0.0, "Be": -0.05, "Au": -0.27}, "cells": [{"contact_face": "(110)", "contact_strains_percent": [1.1, 1.1], "area_angstrom2": 26.9, "formula": "C78H12Au7Be33", "electron_barrier_eV": 4.98, "hole_barrier_eV": 0.32, "interface_energy_J_per_m2": 0.73, "rough_electron_barriers_at_the_semiconductors_upper_and_lower_faces_from_the_field_in_its_middle_eV": [4.9, 5.06], "k_mesh": [6, 4, 1], "largest_force_eV_per_angstrom": 0.201, "relaxation_settled": true, "thickest_mixed_layer_angstrom": 0.0, "contact_atoms": 40, "contact_atoms_over_3.6_angstrom_from_the_semiconductors": 37, "structure_from_the_learned_potential": {"lattice_angstrom": [[2.518, 3.561, 0.0], [-5.035, 3.561, 0.0], [-2.562, 0.004, 34.959]], "species": ["Be", "Be", "Au", "Be", "Be", "Be", "Be", "Be", "Be", "Au", "Be", "Be", "H", "H", "H", "H", "H", "H", "C", "C", "C", "C", "C", "C", "C", "C", "C", "C", "C", "C", "C", "C", "C", "C", "C", "C", "C", "C", "C", "C", "C", "C", "C", "C", "C", "C", "C", "C", "C", "C", "C", "C", "C", "C", "C", "C", "C", "C", "C", "C", "C", "C", "C", "C", "C", "C", "C", "C", "C", "C", "C", "C", "C", "C", "C", "C", "C", "C", "C", "C", "C", "C", "C", "C", "C", "C", "C", "C", "C", "C", "C", "C", "C", "C", "C", "C", "H", "H", "H", "H", "H", "H", "Be", "Be", "Au", "Be", "Be", "Be", "Be", "Be", "Be", "Au", "Be", "Be", "Be", "Au", "Be", "Be", "Be", "Be", "Be", "Au", "Be", "Be", "Be", "Be", "Be", "Au", "Be", "Be"], "cartesian_positions_angstrom": [[-4.306, 3.121, -13.621], [-0.554, 3.139, -13.597], [-2.433, 4.468, -12.696], [0.114, 1.361, -12.558], [1.343, 3.105, -12.559], [-2.558, 1.891, -12.522], [-4.415, 3.201, -11.32], [-0.488, 3.091, -11.335], [-3.567, 5.269, -10.655], [-1.311, 1.001, -10.621], [-2.472, 3.177, -10.458], [-1.228, 4.936, -10.459], [-2.532, 6.811, -7.811], [-0.007, 3.243, -7.814], [-1.264, 4.772, -7.814], [-2.517, 3.253, -7.812], [-3.789, 4.766, -7.819], [-1.267, 1.205, -7.81], [-2.528, 6.215, -6.895], [1.249, 1.8, -6.901], [-1.266, 5.366, -6.894], [-0.01, 2.653, -6.894], [-1.268, 1.8, -6.892], [-2.524, 2.656, -6.894], [-0.008, 3.568, -5.666], [-0.004, 0.01, -5.666], [-3.779, 4.452, -5.669], [-2.523, 3.568, -5.665], [-1.267, 4.45, -5.666], [1.252, 4.448, -5.664], [-2.521, 6.235, -4.406], [-2.522, 2.672, -4.403], [-0.003, 2.673, -4.406], [-1.264, 5.343, -4.403], [1.256, 1.784, -4.405], [-1.262, 1.783, -4.403], [-2.518, 3.561, -3.147], [-1.259, 4.451, -3.147], [-2.518, 7.121, -3.147], [-3.777, 4.451, -3.147], [0.0, 3.561, -3.147], [-1.259, 0.89, -3.147], [-1.259, 5.341, -1.888], [-2.518, 2.67, -1.888], [-3.777, 5.341, -1.888], [-2.518, 6.231, -1.888], [-1.259, 1.78, -1.888], [0.0, 2.67, -1.888], [-2.518, 3.561, -0.629], [-1.259, 4.451, -0.629], [-2.518, 7.121, -0.629], [-3.777, 4.451, -0.629], [0.0, 3.561, -0.629], [1.259, 4.451, -0.629], [-1.259, 5.341, 0.629], [-2.518, 2.67, 0.629], [-3.777, 5.341, 0.629], [-2.518, 6.231, 0.629], [-1.259, 1.78, 0.629], [0.0, 2.67, 0.629], [-2.518, 3.561, 1.888], [-1.259, 4.451, 1.888], [-2.518, 7.121, 1.888], [-3.777, 4.451, 1.888], [0.0, 3.561, 1.888], [1.259, 4.451, 1.888], [-1.259, 5.341, 3.147], [-2.518, 2.67, 3.147], [-3.777, 5.341, 3.147], [-2.518, 6.231, 3.147], [-1.259, 1.78, 3.147], [0.0, 2.67, 3.147], [-1.258, 4.452, 4.407], [-3.772, 4.45, 4.406], [1.259, 4.45, 4.405], [-0.001, 3.56, 4.404], [-2.514, 3.559, 4.404], [0.003, 0.001, 4.402], [-3.773, 5.338, 5.667], [0.003, 2.668, 5.663], [-1.258, 1.781, 5.665], [-1.258, 5.34, 5.668], [-2.517, 6.231, 5.661], [-2.517, 2.67, 5.665], [-3.776, 4.443, 6.925], [1.26, 4.446, 6.924], [-1.255, 4.447, 6.927], [0.002, 3.561, 6.924], [-0.001, 0.002, 6.925], [-2.514, 3.565, 6.925], [-1.256, 5.361, 8.152], [-2.513, 6.215, 8.156], [-1.256, 1.802, 8.149], [-2.516, 2.652, 8.153], [1.266, 1.801, 8.15], [0.005, 2.65, 8.153], [-1.257, 4.763, 9.068], [-1.261, 1.209, 9.068], [-3.766, 4.769, 9.071], [-2.507, 6.809, 9.075], [-2.515, 3.241, 9.072], [0.004, 3.24, 9.075], [-3.786, 4.946, 11.721], [-2.515, 6.747, 11.721], [-1.354, 4.574, 11.878], [-1.098, 1.722, 11.913], [0.578, 3.209, 12.582], [-3.044, 3.1, 12.589], [-2.61, 5.463, 13.767], [-1.219, 3.115, 13.818], [0.068, 4.931, 13.819], [0.04, 0.917, 13.95], [-3.117, 3.146, 14.855], [0.685, 3.131, 14.88], [-1.243, 1.827, 15.939], [-1.208, 4.468, 15.957], [-2.469, 6.682, 15.979], [-3.715, 4.918, 15.98], [0.68, 3.13, 17.039], [-3.083, 3.123, 17.03], [-2.469, 5.363, 18.104], [0.053, 0.904, 18.11], [-1.209, 3.124, 18.109], [0.059, 4.914, 18.11], [-3.084, 3.12, 19.185], [0.682, 3.13, 19.177], [-1.24, 1.822, 20.268], [-1.208, 4.465, 20.262], [-2.469, 6.679, 20.239], [-3.714, 4.915, 20.24]]}, "structure_relaxed_in_r2scan": {"lattice_angstrom": [[2.518, 3.561, 0.0], [-5.035, 3.561, 0.0], [-2.58, 0.019, 35.044]], "species": ["Be", "Be", "Au", "Be", "Be", "Be", "Be", "Be", "Be", "Au", "Be", "Be", "H", "H", "H", "H", "H", "H", "C", "C", "C", "C", "C", "C", "C", "C", "C", "C", "C", "C", "C", "C", "C", "C", "C", "C", "C", "C", "C", "C", "C", "C", "C", "C", "C", "C", "C", "C", "C", "C", "C", "C", "C", "C", "C", "C", "C", "C", "C", "C", "C", "C", "C", "C", "C", "C", "C", "C", "C", "C", "C", "C", "C", "C", "C", "C", "C", "C", "C", "C", "C", "C", "C", "C", "C", "C", "C", "C", "C", "C", "C", "C", "C", "C", "C", "C", "H", "H", "H", "H", "H", "H", "Be", "Be", "Au", "Be", "Be", "Be", "Be", "Be", "Be", "Au", "Be", "Be", "Be", "Au", "Be", "Be", "Be", "Be", "Be", "Au", "Be", "Be", "Be", "Be", "Be", "Au", "Be", "Be"], "cartesian_positions_angstrom": [[-4.296, 3.114, -13.689], [-0.534, 3.125, -13.631], [-2.427, 4.463, -12.718], [0.141, 1.356, -12.583], [1.358, 3.078, -12.584], [-2.632, 1.938, -12.473], [-4.416, 3.199, -11.348], [-0.491, 3.095, -11.338], [-3.582, 5.281, -10.689], [-1.294, 0.992, -10.698], [-2.499, 3.197, -10.462], [-1.258, 4.953, -10.46], [-2.515, 6.802, -7.813], [-0.002, 3.246, -7.816], [-1.26, 4.766, -7.813], [-2.512, 3.245, -7.809], [-3.768, 4.764, -7.818], [-1.255, 1.206, -7.821], [-2.516, 6.211, -6.895], [1.26, 1.796, -6.901], [-1.256, 5.36, -6.895], [0.003, 2.653, -6.9], [-1.252, 1.798, -6.898], [-2.511, 2.648, -6.892], [-0.001, 3.564, -5.669], [0.002, 0.008, -5.668], [-3.773, 4.45, -5.667], [-2.516, 3.565, -5.665], [-1.258, 4.449, -5.665], [1.258, 4.447, -5.668], [-2.519, 6.235, -4.408], [-2.518, 2.671, -4.405], [-0.001, 2.672, -4.407], [-1.261, 5.343, -4.404], [1.259, 1.782, -4.405], [-1.26, 1.78, -4.405], [-2.518, 3.561, -3.147], [-1.259, 4.451, -3.147], [-2.518, 7.121, -3.147], [-3.777, 4.451, -3.147], [0.0, 3.561, -3.147], [-1.259, 0.89, -3.147], [-1.259, 5.341, -1.888], [-2.518, 2.67, -1.888], [-3.777, 5.341, -1.888], [-2.518, 6.231, -1.888], [-1.259, 1.78, -1.888], [0.0, 2.67, -1.888], [-2.518, 3.561, -0.629], [-1.259, 4.451, -0.629], [-2.518, 7.121, -0.629], [-3.777, 4.451, -0.629], [0.0, 3.561, -0.629], [1.259, 4.451, -0.629], [-1.259, 5.341, 0.629], [-2.518, 2.67, 0.629], [-3.777, 5.341, 0.629], [-2.518, 6.231, 0.629], [-1.259, 1.78, 0.629], [0.0, 2.67, 0.629], [-2.518, 3.561, 1.888], [-1.259, 4.451, 1.888], [-2.518, 7.121, 1.888], [-3.777, 4.451, 1.888], [0.0, 3.561, 1.888], [1.259, 4.451, 1.888], [-1.259, 5.341, 3.147], [-2.518, 2.67, 3.147], [-3.777, 5.341, 3.147], [-2.518, 6.231, 3.147], [-1.259, 1.78, 3.147], [0.0, 2.67, 3.147], [-1.258, 4.449, 4.406], [-3.776, 4.449, 4.406], [1.262, 4.448, 4.405], [0.001, 3.56, 4.405], [-2.517, 3.56, 4.404], [0.002, -0.001, 4.404], [-3.778, 5.342, 5.662], [-0.001, 2.673, 5.664], [-1.259, 1.78, 5.663], [-1.26, 5.341, 5.664], [-2.518, 6.232, 5.662], [-2.518, 2.672, 5.663], [-3.778, 4.449, 6.922], [1.261, 4.449, 6.925], [-1.259, 4.445, 6.924], [0.003, 3.567, 6.924], [-0.0, 0.004, 6.923], [-2.52, 3.565, 6.924], [-1.256, 5.364, 8.148], [-2.515, 6.213, 8.153], [-1.257, 1.798, 8.155], [-2.514, 2.652, 8.152], [1.26, 1.801, 8.152], [0.0, 2.652, 8.153], [-1.258, 4.776, 9.074], [-1.249, 1.205, 9.072], [-3.777, 4.768, 9.071], [-2.518, 6.815, 9.068], [-2.521, 3.247, 9.067], [0.004, 3.242, 9.072], [-3.834, 4.969, 11.701], [-2.557, 6.773, 11.704], [-1.353, 4.569, 11.936], [-1.124, 1.737, 11.928], [0.56, 3.216, 12.586], [-3.068, 3.111, 12.575], [-2.691, 5.514, 13.714], [-1.219, 3.095, 13.822], [0.081, 4.934, 13.821], [0.03, 0.92, 13.956], [-3.112, 3.142, 14.867], [0.68, 3.131, 14.926], [-1.223, 1.806, 16.002], [-1.189, 4.453, 15.962], [-2.453, 6.67, 15.982], [-3.701, 4.906, 15.982], [0.703, 3.115, 17.08], [-3.068, 3.111, 17.05], [-2.442, 5.339, 18.14], [0.082, 0.884, 18.14], [-1.188, 3.109, 18.14], [0.079, 4.9, 18.14], [-3.068, 3.111, 19.23], [0.702, 3.116, 19.2], [-1.224, 1.807, 20.279], [-1.19, 4.454, 20.317], [-2.454, 6.672, 20.298], [-3.703, 4.907, 20.298]]}}], "notes_on_the_results": {"notes": ["at hole barriers under 0.59 eV the Fermi level is inside r²SCAN's own valence band, whose holes may hold the barrier up"]}, "run_times": ["structure search with the learned potential PET-MAD (130 atoms): 962 s on 16 vCPUs (AMD EPYC).", "r²SCAN relaxation in our DFT code (130 atoms): 141 s on 16 vCPUs (Intel Xeon).", "r²SCAN single point in our DFT code (130 atoms): 431 s on 16 vCPUs (Intel Xeon)."]}